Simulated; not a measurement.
{"formula": "CsRbGeSe2S", "space_group": "C2/m", "property": "electric field gradients and quadrupole couplings", "method": {"name": "r²SCAN+rVV10", "program": "dft", "known_error": "In our tests on 74 crystals, 83 quadrupole couplings of various elements lay typically 10% from the measured ones, and within 25% four times in five, though small ones can be far off."}, "notes": ["The gradients are for atoms at rest. Vzz is the tensor's principal value of largest size. A coupling is the size of eQVzz/h, for the isotope's tabulated quadrupole moment Q (Stone, IAEA, INDC(NDS)-0833, 2021). A site's number counts its element's sites in the structure's order.", "The remaining notes are on the crystal's structure and ground state.", "The gap in r²SCAN+rVV10 is typically 20 to 30% too narrow, by our tests."], "values": {"sites": {"Cs": {"Vzz_1e21_V_per_m2": 4.66, "asymmetry": 0.41, "isotope": "133Cs", "quadrupole_coupling_size_MHz": 0.387, "highest_NQR_line_MHz": 0.081}, "Rb": {"Vzz_1e21_V_per_m2": 3.01, "asymmetry": 0.45, "Vzz_axis": "at 48° to its shortest bond (to S)", "isotope": "87Rb", "quadrupole_coupling_size_MHz": 9.73, "highest_NQR_line_MHz": 5.03}, "Ge": {"Vzz_1e21_V_per_m2": -9.12, "asymmetry": 0.77, "isotope": "73Ge", "quadrupole_coupling_size_MHz": 43.2, "highest_NQR_line_MHz": 6.85}, "Se1": {"Vzz_1e21_V_per_m2": -32.4, "asymmetry": 0.52}, "Se2": {"Vzz_1e21_V_per_m2": 40.6, "asymmetry": 0.14}, "S": {"Vzz_1e21_V_per_m2": 16.5, "asymmetry": 0.15, "isotope": "33S", "quadrupole_coupling_size_MHz": 27.8, "highest_NQR_line_MHz": 13.9}}}, "structure": {"cell": {"a": 13.741, "b": 7.157, "c": 10.031, "beta": 124.98}, "sites": [["Cs", "4i", 0.201, 0, 0.8285], ["Rb", "4i", 0.4209, 0, 0.6331], ["Ge", "4i", 0.124, 0, 0.19], ["Se", "4g", 0, 0.2487, 0], ["Se", "4i", 0.1161, 0, 0.4123], ["S", "4i", 0.2981, 0, 0.2359]], "relaxed_in": "r²SCAN+rVV10", "starting_structure": "a calculated one from the Open Quantum Materials Database"}, "ground_state": {"method": "r²SCAN+rVV10", "program": "dft", "energy_above_hull_meV_per_atom": 0, "magnetic_order": "none"}, "run_times": {"this_property": ["r²SCAN+rVV10 single point with electric field gradients (12 atoms, 108 k-points): 15 s on 16 vCPUs (Intel Xeon)."]}}